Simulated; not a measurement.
{"formula": "Ti4CrMn5", "space_group": "P4/mmm", "property": "magnetic ordering temperature, exchange couplings and magnons", "method": {"name": "r²SCAN linear response, with a classical Monte Carlo", "program": "The DFT code and UppASD 6.0.2"}, "notes": ["These values belong to the calculated collinear order, which may well not be the real one, and another order would have others.", "The spins are turned slightly, with all the electrons free to relax, and the energy is mapped on E = −Σ J e·e over pairs of unit vectors, so a positive J favours parallel spins.", "The Curie–Weiss temperature is much rougher than an ordering temperature, and can have the wrong sign where couplings compete.", "A coupling's neighbours are the number of such pairs that an atom of its first site has, on average.", "An element's sites are numbered as they come in the structure.", "The remaining notes are on the crystal's structure and ground state.", "r²SCAN puts the magnetic metals Cr, Fe and Co too low in energy beside many of their compounds, so one that has been made can seem unstable, most of all where that element is among its competing phases.", "r²SCAN can give a metal moments that are too large, or that the real one lacks, and can choose the wrong order.", "r²SCAN's large moments on Mn made several metals' volumes over 5% too large in our tests."], "caution": "Some of these results are doubtful; see the notes after them.", "values": {"curie_temperature_K": 1480, "mean_field_temperature_K": 2390, "curie_weiss_temperature_K": -1800, "model_keeps_the_order": true, "magnon_bandwidth_meV": 710, "spin_wave_stiffness_meV_Å2": 2210, "exchange_stiffness_pJ_per_m": 27, "mean_spins_with_what_they_induce_μB": {"Cr": 2.88, "Mn1": 1.46, "Mn2": 2.31, "Mn3": 1.48}, "chief_couplings": [{"pair": "Cr–Mn2", "distance_Å": 2.6, "neighbours": 8, "spins": "opposed", "J_meV": -100.7}, {"pair": "Cr–Mn2", "distance_Å": 5.0, "neighbours": 16, "spins": "opposed", "J_meV": -9.7}, {"pair": "Mn2–Mn2", "distance_Å": 2.99, "neighbours": 1, "spins": "parallel", "J_meV": -50.9}, {"pair": "Mn2–Mn2", "distance_Å": 3.01, "neighbours": 4, "spins": "parallel", "J_meV": -13.0}, {"pair": "Mn2–Mn2", "distance_Å": 6.03, "neighbours": 4, "spins": "parallel", "J_meV": 19.1}, {"pair": "Cr–Cr", "distance_Å": 3.01, "neighbours": 4, "spins": "parallel", "J_meV": 6.8}, {"pair": "Mn1–Mn1", "distance_Å": 3.01, "neighbours": 4, "spins": "parallel", "J_meV": 30.1}, {"pair": "Mn3–Mn3", "distance_Å": 3.01, "neighbours": 4, "spins": "parallel", "J_meV": 23.6}, {"pair": "Mn1–Mn3", "distance_Å": 3.07, "neighbours": 2, "spins": "parallel", "J_meV": 26.4}, {"pair": "Cr–Mn3", "distance_Å": 5.07, "neighbours": 8, "spins": "opposed", "J_meV": -5.0}]}, "structure": {"cell": {"a": 3.015, "c": 15.341}, "sites": [["Ti", "2g", 0, 0, 0.2042], ["Ti", "2g", 0, 0, 0.3961], ["Cr", "1a", 0, 0, 0], ["Mn", "1d", 0.5, 0.5, 0.5], ["Mn", "2h", 0.5, 0.5, 0.0975], ["Mn", "2h", 0.5, 0.5, 0.3001]], "relaxed_in": "r²SCAN", "starting_structure": "a calculated one from the Alexandria database"}, "ground_state": {"method": "r²SCAN", "program": "dft", "energy_above_hull_meV_per_atom": 11, "magnetic_order": "ferrimagnetic"}, "notes_on_the_results": {"notes": ["In this calculation it is a metal. The moments on Ti1 (1.02 μB) and Ti2 (0.96 μB) count as induced, and not as spins. Induced moments are by Hirshfeld's partitioning. The spins of Mn3 are given the atoms' own moments, by Hirshfeld's partitioning, since the DFT code's figure for the moment that turns with each is much smaller, or of the other sign. The magnons depend on that choice, and are rough.", "All of one atom's couplings add up to: Cr +991, Mn1 +237, Mn2 +402, Mn3 +272 meV. In such a sum each counts as positive where it favours this order. The model fades them out between 12 and 24 Å, and each sum is of the faded ones, though the chief couplings are given whole. In the model, parallel spins lie 326 meV per spin above this order, with the structure held.", "In the model this order is stable against every small turn, so no spiral, canting or other order lies lower.", "Near its ordering temperature its more weakly coupled spins have lost most of their order, which loosens the ties among the rest. So that temperature is from a second Monte Carlo, on a larger sample that is shaped for the stiffness left there. It is only an estimate, and may be the temperature at which the order spreads across one of that sample's layers. In a ferrimagnet the Curie–Weiss temperature describes only the susceptibility far above the transition, and says little about the transition itself.", "The magnons are from linear spin-wave theory without anisotropy. Their stiffness is the geometric mean of three principal values that run from 1900 to 2400 meV Å². The stiffness is for the crystal's own net moment, which is 0.69 times the sum of the model's spins. The higher magnons would be broadened by the electrons' spin flips.", "The response is on a k-mesh of 648 points, with a smearing of 0.1 eV.", "A metal's distant couplings converge slowly. In our test on 142 metals of up to 16 atoms, by the force theorem, a k-mesh 1.5 times as fine, with the couplings faded out by 36 Å, changed the mean-field temperature by a median 1%. It changed those stiffnesses and magnon speeds that we would give as values by a median 3%, and one in ten by over 14%, and it reversed the order's stability against small turns in 9 of the metals."]}, "run_times": {"this_property": ["r²SCAN single point (10 atoms, 98 k-points, spin-polarised, light settings): 10 s on 4 vCPUs (Intel Xeon).", "r²SCAN single point with exchange couplings (10 atoms, 648 k-points, spin-polarised): 21 min on 8 vCPUs (Intel Xeon).", "UppASD, classical Heisenberg Monte Carlo temperature scan with the model's ground state and spin waves (6 spins and 7,496 couplings per cell, supercells of some thousands of spins): 15 min on 4 vCPUs (AMD EPYC).", "UppASD, classical Heisenberg Monte Carlo temperature scan on a larger sample (a supercell of some tens of thousands of spins): 33 min on 16 vCPUs (AMD EPYC).", "Together these used 13 vCPU-hours."]}}